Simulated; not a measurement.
{"material": "amorphous SiO₂/largely crystalline HfO₂ with an oxide layer of 50% Na and 50% Nb", "family": "dipole layers between amorphous silica and largely crystalline hafnia", "design": {"dopant": "Na", "codopant": "Nb", "share": 50}, "added_cations_1e14_per_cm2": {"Na": 3.63, "Nb": 3.63}, "method": "Learned potentials made this structure. NEP89 quenched the two films, and PET-MAD relaxed them, and then, with every mass set to 25 u, melted the middle of the stack at 5000 K, held it at 3200 K for 4.5 ps, cooled it to 1400 K in 9 ps and then to 100 K, and relaxed it. r²SCAN at 500 eV (PAW, Γ point, dipole correction) then relaxed it for up to 12 steps, towards 0.12 eV/Å. Atoms tagged 0 stayed where the potentials put them, and those tagged 2 moved as one body. The undoped stacks' and crystalline oxides' values were calculated beforehand in the DFT code, with the same PAW files. A threshold shift is the vacuum step of a blank, which is the same stack with a layer of HfO₂, less this stack's.", "check_against_measurements": "This method missed its check: for six elements, differences between mean shifts were 0.32 V off, where 0.25 was allowed and predicting no change gives 0.44. That supports a large change's direction, and not its size. The other quantities are unchecked. No measured shift was compared for Na. No measured shift was compared for Nb.", "limits": "There is no silicon channel, gate metal or fixed charge, and the layer was put at the interface by hand. The potentials have no explicit long-range electrostatics. PET-MAD's energies favour large dipoles more than r²SCAN's do, so it probably exaggerates differences between layers. The slab's free faces can set its gap. The melt's height is fixed by an assumed volume for each oxide, which the added thickness mostly repeats.", "note": "This is one small glass. Its step scatters from glass to glass by 0.6 to 1.2 V, depending on the layer, so only the mean of many is a prediction. A state's shares are as the DFT code divides it among the atoms, and another division would give other shares.", "zero_of_the_shifts": "The blank only adds HfO₂ to HfO₂, which should shift nothing, yet its vacuum step lies 0.26 ± 0.05 V from that of the stack with no layer, for an unknown cause. So the zero of these shifts is unsure by about that much, and those from the blank were mostly more negative than the measured ones.", "threshold_shift_of_all_cells_V": {"mean": -1.181, "standard_error": 0.086, "cells": 126, "mean_from_the_stack_with_no_layer": -0.92}, "r2SCAN": {"vacuum_step_hafnia_less_silica_eV": -2.046, "slab_gap_eV": 2.281, "highest_filled_state_shares": {"O": 0.94, "Si": 0.05, "Hf": 0.0, "Na": 0.01, "Nb": 0.0}, "lowest_empty_state_shares": {"O": 0.33, "Si": 0.01, "Hf": 0.02, "Na": 0.0, "Nb": 0.63}, "threshold_shift_V": 0.619, "largest_force_left_eV_per_angstrom": 0.111, "dopants": {"Na": {"effective_coordination_number": 4.86, "oxygen_bond_angstrom": 2.427, "share_of_its_oxygens_on_Si": 0.63, "share_of_its_oxygens_on_Hf": 0.32}, "Nb": {"effective_coordination_number": 4.3, "oxygen_bond_angstrom": 1.886, "share_of_its_oxygens_on_Si": 0.39, "share_of_its_oxygens_on_Hf": 0.44}}, "Si_O_Si_bridges": 43, "oxygens_on_one_Si": 10, "O_O_bonds": 0}, "structure_from_the_learned_potentials": {"cell_angstrom": [10.5, 10.5, 29.0], "elements": "O Si Si Si O O O Si O O O Si Si O Si O Si Si Si O Si O O Si O O O Si Si O O O O O Si O O Si O O Si O O O O Si O O Si O O O O Si O Si O O O Si Si O O Si O O O O O O O O O O O O O O O Hf O O O Hf O O O Hf O O Hf O Hf O O O O Hf O O O Hf O O Hf O O Hf Hf Hf O O O Hf O Hf O O O O O Hf Hf Hf Hf O O O Hf Hf O O Hf O O O Hf Hf Hf O Hf O O O Na Na O Na Na O O O O O Nb Nb O O Nb Nb O O O O", "tags": "00111100000110111001000110100110001110100111110011010100111110001101111012212111111212121221211121122221122121122121221212122111122212221121222111111111111111111111", "positions_angstrom": [[3.377, 3.662, 5.926], [4.443, 4.417, 6.91], [7.224, 6.642, 9.101], [3.394, 9.74, 12.013], [5.334, 6.916, 14.069], [3.617, 4.639, 13.47], [4.053, 10.207, 8.375], [3.452, 9.07, 7.372], [10.32, 10.194, 5.74], [0.429, 7.787, 7.023], [9.6, 4.135, 7.238], [0.884, 8.306, 11.267], [5.093, 0.105, 9.518], [0.727, 4.237, 5.282], [5.266, 1.858, 14.771], [4.635, 10.112, 10.988], [9.817, 6.808, 13.496], [1.226, 7.245, 8.371], [0.24, 4.218, 8.356], [2.829, 2.128, 9.702], [5.361, 7.169, 6.854], [0.87, 9.965, 8.195], [9.397, 2.346, 5.249], [7.655, 5.41, 11.992], [9.3, 10.494, 13.669], [4.699, 8.564, 6.468], [7.735, 2.619, 10.044], [9.644, 3.925, 5.651], [10.428, 0.563, 8.87], [0.483, 7.253, 12.457], [9.09, 10.323, 9.282], [4.219, 6.012, 6.787], [7.773, 5.666, 7.882], [6.551, 6.678, 5.862], [9.33, 0.141, 12.027], [5.295, 1.719, 9.463], [10.238, 3.697, 9.798], [0.819, 9.331, 6.694], [3.773, 9.354, 13.465], [2.749, 7.837, 8.21], [1.814, 3.294, 6.129], [8.133, 7.919, 9.57], [2.376, 0.495, 11.836], [2.485, 8.489, 11.382], [7.028, 5.844, 10.525], [3.566, 3.284, 12.569], [6.019, 4.172, 6.517], [0.948, 5.666, 8.468], [7.885, 9.49, 9.89], [6.517, 9.946, 9.216], [9.992, 1.498, 7.616], [5.524, 3.318, 15.324], [1.41, 1.772, 5.719], [1.906, 1.723, 10.946], [2.364, 9.515, 6.244], [7.235, 5.285, 6.372], [4.452, 3.501, 11.175], [0.596, 1.284, 10.115], [0.593, 7.757, 9.789], [9.022, 3.076, 10.764], [4.222, 2.918, 9.647], [4.112, 3.984, 8.435], [5.928, 7.349, 8.382], [10.37, 1.303, 6.035], [4.285, 2.057, 13.426], [9.414, 1.766, 11.857], [1.483, 3.366, 7.727], [7.936, 9.973, 11.469], [0.018, 9.642, 11.573], [8.832, 4.319, 11.822], [2.042, 2.951, 12.051], [8.346, 4.826, 5.256], [1.585, 3.943, 19.7], [3.378, 5.318, 21.934], [10.377, 0.067, 21.93], [8.604, 1.429, 20.086], [6.877, 7.846, 21.743], [3.303, 6.709, 18.11], [3.49, 4.229, 18.041], [3.213, 7.978, 19.607], [6.562, 9.58, 18.466], [1.654, 1.454, 20.095], [1.482, 9.218, 19.599], [10.378, 3.844, 23.319], [6.842, 4.258, 18.111], [8.626, 2.55, 23.691], [8.774, 5.48, 16.297], [1.628, 1.181, 22.213], [9.752, 9.05, 17.832], [5.127, 7.803, 23.699], [3.378, 3.843, 23.316], [8.651, 9.232, 19.997], [5.129, 1.18, 22.213], [1.56, 6.681, 20.053], [6.942, 1.567, 18.079], [5.102, 1.439, 19.959], [3.376, 2.592, 21.73], [8.518, 0.138, 18.458], [5.13, 4.049, 19.905], [1.631, 4.991, 23.75], [3.378, 0.065, 21.927], [8.628, 6.436, 22.23], [1.627, 2.55, 23.684], [1.434, 4.693, 16.207], [1.744, 5.293, 18.172], [8.628, 10.247, 23.747], [10.378, 5.32, 21.938], [7.006, 8.021, 19.637], [10.377, 9.1, 23.326], [1.744, 0.278, 18.332], [6.987, 6.799, 18.085], [5.128, 2.549, 23.685], [10.37, 2.596, 21.732], [8.487, 5.313, 18.349], [5.128, 4.99, 23.749], [10.327, 8.026, 19.559], [10.369, 7.847, 21.744], [8.625, 7.804, 23.705], [8.307, 0.156, 16.302], [6.876, 2.594, 21.731], [10.379, 1.239, 18.208], [8.627, 1.183, 22.216], [6.842, 2.868, 19.638], [5.13, 6.432, 22.227], [6.879, 3.842, 23.318], [1.871, 7.454, 15.543], [0.313, 6.868, 17.78], [9.527, 2.657, 15.276], [5.135, 0.542, 17.989], [3.378, 9.099, 23.322], [6.88, 5.319, 21.935], [1.629, 10.246, 23.744], [10.35, 2.764, 19.6], [5.127, 10.245, 23.745], [1.625, 7.804, 23.697], [8.63, 4.992, 23.751], [5.119, 5.479, 18.238], [3.407, 2.893, 19.617], [6.878, 9.098, 23.325], [3.278, 1.57, 18.04], [1.628, 6.433, 22.227], [6.879, 0.065, 21.93], [3.375, 7.843, 21.742], [8.72, 6.655, 19.978], [6.398, 1.911, 11.665], [7.139, 7.328, 15.733], [10.283, 5.359, 14.09], [2.966, 7.134, 13.417], [3.527, 9.255, 15.562], [5.124, 7.023, 19.978], [5.296, 5.681, 16.282], [8.371, 6.688, 12.768], [8.632, 3.929, 19.88], [10.222, 4.155, 17.942], [8.46, 1.152, 14.85], [5.257, 5.182, 14.431], [6.748, 1.387, 14.104], [6.584, 4.754, 13.035], [10.186, 4.414, 15.721], [0.454, 8.218, 16.256], [1.397, 9.862, 16.528], [3.75, 9.559, 18.438], [4.941, 0.752, 15.935], [9.697, 7.843, 14.788]]}, "structure_after_r2SCAN": {"cell_angstrom": [10.5, 10.5, 29.0], "elements": "O Si Si Si O O O Si O O O Si Si O Si O Si Si Si O Si O O Si O O O Si Si O O O O O Si O O Si O O Si O O O O Si O O Si O O O O Si O Si O O O Si Si O O Si O O O O O O O O O O O O O O O Hf O O O Hf O O O Hf O O Hf O Hf O O O O Hf O O O Hf O O Hf O O Hf Hf Hf O O O Hf O Hf O O O O O Hf Hf Hf Hf O O O Hf Hf O O Hf O O O Hf Hf Hf O Hf O O O Na Na O Na Na O O O O O Nb Nb O O Nb Nb O O O O", "tags": "00111100000110111001000110100110001110100111110011010100111110001101111012212111111212121221211121122221122121122121221212122111122212221121222111111111111111111111", "positions_angstrom": [[3.377, 3.662, 5.926], [4.443, 4.417, 6.91], [7.224, 6.65, 9.079], [3.391, 9.885, 11.993], [5.399, 7.074, 13.731], [3.584, 4.86, 13.26], [4.053, 10.207, 8.375], [3.452, 9.07, 7.372], [10.32, 10.194, 5.74], [0.429, 7.787, 7.023], [9.6, 4.135, 7.238], [0.913, 8.416, 11.204], [5.105, 0.146, 9.483], [0.727, 4.237, 5.282], [5.216, 2.134, 14.64], [4.631, 10.295, 10.989], [9.783, 6.97, 13.353], [1.226, 7.245, 8.371], [0.24, 4.218, 8.356], [2.885, 2.064, 9.68], [5.361, 7.169, 6.854], [0.87, 9.965, 8.195], [9.397, 2.346, 5.249], [7.664, 5.474, 11.92], [9.268, 10.598, 13.628], [4.699, 8.564, 6.468], [7.704, 2.701, 10.021], [9.644, 3.925, 5.651], [10.428, 0.563, 8.87], [0.53, 7.384, 12.408], [9.08, 10.337, 9.274], [4.219, 6.012, 6.787], [7.773, 5.666, 7.882], [6.551, 6.678, 5.862], [9.314, 0.193, 11.985], [5.347, 1.745, 9.356], [10.242, 3.7, 9.792], [0.819, 9.331, 6.694], [3.788, 9.464, 13.429], [2.749, 7.837, 8.21], [1.814, 3.294, 6.129], [8.148, 7.918, 9.553], [2.345, 0.628, 11.898], [2.504, 8.655, 11.298], [6.984, 5.848, 10.478], [3.52, 3.461, 12.44], [6.019, 4.172, 6.517], [0.948, 5.666, 8.468], [7.886, 9.484, 9.877], [6.504, 9.924, 9.222], [9.992, 1.498, 7.616], [5.475, 3.582, 15.225], [1.41, 1.772, 5.719], [1.9, 1.792, 10.909], [2.364, 9.515, 6.244], [7.235, 5.285, 6.372], [4.473, 3.546, 11.092], [0.597, 1.318, 10.094], [0.592, 7.786, 9.772], [8.997, 3.133, 10.736], [4.25, 2.902, 9.599], [4.112, 3.984, 8.435], [5.928, 7.349, 8.382], [10.37, 1.303, 6.035], [4.175, 2.266, 13.365], [9.373, 1.824, 11.83], [1.483, 3.366, 7.727], [7.935, 9.983, 11.451], [0.023, 9.73, 11.526], [8.847, 4.39, 11.777], [2.014, 3.106, 11.902], [8.346, 4.826, 5.256], [1.42, 4.32, 19.462], [3.207, 5.707, 21.684], [10.206, 0.456, 21.681], [8.44, 1.815, 19.852], [6.706, 8.235, 21.494], [3.13, 7.092, 17.87], [3.335, 4.606, 17.811], [3.044, 8.353, 19.361], [6.391, 9.952, 18.269], [1.488, 1.831, 19.846], [1.316, 9.589, 19.341], [10.207, 4.233, 23.07], [6.668, 4.643, 17.874], [8.455, 2.94, 23.441], [8.599, 5.726, 16.041], [1.456, 1.57, 21.964], [9.593, 9.411, 17.603], [4.955, 8.192, 23.449], [3.207, 4.232, 23.066], [8.491, 9.605, 19.768], [4.958, 1.569, 21.964], [1.397, 7.066, 19.817], [6.781, 1.942, 17.864], [4.928, 1.819, 19.738], [3.205, 2.981, 21.48], [8.356, 0.504, 18.243], [4.96, 4.427, 19.67], [1.46, 5.38, 23.5], [3.206, 0.454, 21.678], [8.456, 6.825, 21.981], [1.456, 2.939, 23.434], [1.314, 4.981, 16.031], [1.594, 5.664, 17.936], [8.457, 10.636, 23.498], [10.207, 5.709, 21.688], [6.85, 8.378, 19.384], [10.205, 9.489, 23.076], [1.584, 0.649, 18.079], [6.848, 7.186, 17.81], [4.956, 2.938, 23.436], [10.199, 2.985, 21.482], [8.319, 5.688, 18.084], [4.957, 5.379, 23.499], [10.161, 8.394, 19.322], [10.197, 8.236, 21.495], [8.454, 8.193, 23.456], [8.121, 0.493, 16.112], [6.705, 2.983, 21.481], [10.208, 1.605, 17.981], [8.456, 1.572, 21.966], [6.679, 3.261, 19.395], [4.958, 6.821, 21.977], [6.708, 4.232, 23.069], [1.745, 7.796, 15.419], [0.104, 7.204, 17.56], [9.486, 2.871, 15.09], [4.985, 0.899, 17.797], [3.206, 9.488, 23.073], [6.708, 5.708, 21.686], [1.458, 10.635, 23.494], [10.183, 3.136, 19.359], [4.955, 10.634, 23.495], [1.454, 8.193, 23.448], [8.458, 5.381, 23.502], [4.953, 5.853, 17.986], [3.237, 3.267, 19.369], [6.706, 9.487, 23.075], [3.12, 1.942, 17.795], [1.456, 6.822, 21.978], [6.707, 0.454, 21.681], [3.204, 8.232, 21.492], [8.551, 7.029, 19.735], [6.341, 1.943, 11.574], [7.038, 7.649, 15.398], [10.228, 5.529, 13.945], [2.923, 7.314, 13.363], [3.353, 9.603, 15.49], [4.966, 7.401, 19.728], [5.108, 6.046, 16.037], [8.373, 6.816, 12.576], [8.464, 4.315, 19.632], [10.057, 4.499, 17.722], [8.398, 1.405, 14.631], [5.213, 5.394, 14.231], [6.672, 1.66, 13.917], [6.625, 4.834, 12.994], [10.061, 4.64, 15.583], [0.292, 8.556, 16.046], [1.207, 10.23, 16.299], [3.576, 9.926, 18.198], [4.855, 1.018, 15.768], [9.583, 8.038, 14.596]]}, "run_times": ["melt and quench of 2 cells with the learned potential PET-MAD, 64 runs (164 atoms): 2,143 to 8,063 s each on 4 vCPUs (AMD EPYC, Intel Xeon).", "r²SCAN relaxation, 127 runs (164 atoms): 98 to 1,112 s each on 16 vCPUs (AMD EPYC, Intel Xeon).", "HSE06 single point, 3 runs (164 atoms): 463 to 929 s each on 16 vCPUs (AMD EPYC, Intel Xeon)."]}